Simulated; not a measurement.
{"material": "Mo(110) on Ta₂O₅(100) (B-type pentoxide structure)", "family": "metal films on oxides and halides", "design": {"metal": "Mo(110)", "substrate": "Ta2O5(100)"}, "interface": "Mo(110) on Ta₂O₅(100) (B-type pentoxide structure)", "metal_structure": "bcc", "model": "A clean film on a clean face, at 0 K. It is strained to a common cell with at least six of its atoms to a layer, and never to a smaller one or a multiple of that, even where the two lattices match, so it usually meets the face at many different sites. The work of adhesion is the work to part them, or twice the metal's surface energy if that is less. The contact angle follows from it by the Young–Dupré equation.", "method": "r²SCAN+rVV10 with PAW at 450 eV, in the DFT code. The learned potential PET-MAD searched for the face's reconstruction and the film's placing, and DFT relaxed the lowest that it found, with the ceramic's lower half held and the film's outer layers rigid. There is no dipole correction. Each material's crystal and surface energy, and an insulator's band edges, were calculated once beforehand, and aren't among this design's timed runs.", "check_against_measurements": {"summary": "The work of adhesion was compared with published wetting, mostly read at second hand (Harding 1970, Ogino 1973, Li 1992, Gladkikh 2015, and others). Nearly all is of liquid drops, whose works were divided by 0.78, the median ratio of the liquids' measured tensions to the calculated surface energies. On 46 pairs, changes were 0.73 J/m² off, against 0.84 for predicting none, but changes of substrate alone were no better than predicting none, and Fe, Co and Ni on silica came out about 1 J/m² too low. So the least change is supported only for a change of metal. A single contact angle, fitted to all pairs, does better, at 0.60. Pairs that reacted in the laboratory were left out, though some are allowed here, such as Ti on MgO. The angle was not scored, and the height and the barrier are unchecked. Three pairs that were found later, on Y₂O₃ and BaTiO₃, were missed by 0.4 to 0.6 J/m², and leave those figures nearly as they are. Only 16 of the listed crystals were compared, so the rest are unchecked, as are films of Sb, Bi and compounds.", "properties": {"work of adhesion": {"bar": "missed, with an error in a change of 0.73 J/m² where at most 0.45 was allowed, and 73% of signs right where 80% were needed", "least_change_taken_as_resolved": "0.8 J/m²"}}, "failed": {"a work of adhesion's change between two substrates": "an error in a change of 0.68 J/m², against a bar of 0.45 and 0.60 for predicting no change"}}, "warnings": ["There is no Hubbard U, and no spin unless the metal is a magnet, so electrons that pass to the oxide's cations are poorly described."], "work_of_adhesion_J_per_m2": 1.91, "work_to_part_J_per_m2": 1.91, "work_to_part_before_sides_relax_J_per_m2": 2.94, "work_to_part_by_PET_MAD_J_per_m2": 1.3, "given_back_as_sides_relax_J_per_m2": {"film": 0.13, "ceramic": 0.9}, "contact_angle_degrees": 116, "metal_surface_energy_J_per_m2": 3.37, "ceramic_surface_energy_mean_of_both_faces_J_per_m2": 1.26, "first_layer_above_highest_ceramic_atom_angstrom": 1.74, "first_layer_to_nearest_ceramic_atom": {"Mo–O": {"least_angstrom": 2.1, "mean_angstrom": 2.26, "film_atoms": 11, "film_atoms_near_the_least": 10, "near_means_within_angstrom": 0.35}, "Mo–Ta": {"least_angstrom": 2.71, "mean_angstrom": 3.03, "film_atoms": 11, "film_atoms_near_the_least": 6, "near_means_within_angstrom": 0.35}}, "in_the_top_angstrom_of_a_cell_of_the_bare_face": "4 O and 2 Ta", "area_angstrom2": 80.1, "film_principal_strains": [0.0574, -0.014], "angle_as_laid_between_film_shortest_in_plane_bond_and_face_shortest_repeat_degrees": 10.7, "k_mesh": [5, 2, 1], "electron_barrier_with_HSE06_edges_eV": 1.03, "ceramic_HSE06_gap_on_its_mesh_eV": 4.79, "barrier_range_over_the_middle_atoms_eV": 0.39, "barrier_definition": "The bulk's HSE06 conduction edge, lined up on the electrostatic potential at the slab's middle atoms, less the slab's r²SCAN+rVV10 Fermi level. The range is the span of those atoms' line-ups. That span is between single sites of a thin, relaxed slab, and isn't the mean's error. In 173 test designs the innermost atoms alone moved the mean by at most about 0.25 eV.", "bulk_HSE06_and_r2SCAN_edges_seconds_on_16_CPUs": 100, "crystals": ["Ta₂O₅ is indexed in C2/c, with a = 12.782 Å, b = 4.846 Å, c = 5.512 Å, β = 104.2°, as DFT relaxed it. It started from the Crystallography Open Database's entry 1528678, of Nb2O5, which PET-MAD relaxed first."], "structure_relaxed_by_PET_MAD": {"cell_angstrom": [[0.0, 5.512, 0.0], [-14.537, 0.0, 0.0], [0.0, 0.0, 30.838]], "elements": ["O", "O", "O", "O", "O", "O", "Ta", "Ta", "Ta", "Ta", "Ta", "Ta", "O", "O", "O", "O", "O", "O", "O", "O", "O", "O", "O", "O", "O", "O", "O", "O", "O", "O", "Ta", "Ta", "Ta", "Ta", "Ta", "Ta", "O", "O", "O", "O", "O", "O", "O", "O", "O", "O", "O", "O", "Ta", "Ta", "Ta", "Ta", "Ta", "Ta", "O", "O", "O", "O", "O", "O", "O", "O", "O", "O", "O", "O", "O", "O", "O", "O", "O", "O", "Ta", "Ta", "Ta", "Ta", "Ta", "Ta", "O", "O", "O", "O", "O", "O", "Mo", "Mo", "Mo", "Mo", "Mo", "Mo", "Mo", "Mo", "Mo", "Mo", "Mo", "Mo", "Mo", "Mo", "Mo", "Mo", "Mo", "Mo", "Mo", "Mo", "Mo", "Mo", "Mo", "Mo", "Mo", "Mo", "Mo", "Mo", "Mo", "Mo", "Mo", "Mo", "Mo", "Mo", "Mo", "Mo", "Mo", "Mo", "Mo", "Mo", "Mo", "Mo", "Mo", "Mo"], "positions_angstrom": [[-9.545, 0.429, 5.5], [-4.699, 0.429, 5.5], [-14.391, 0.429, 5.5], [-4.989, 3.185, 5.5], [-0.143, 3.185, 5.5], [-9.835, 3.185, 5.5], [-8.612, 4.433, 6.303], [-3.766, 4.433, 6.303], [-13.458, 4.433, 6.303], [-5.924, 1.677, 6.302], [-1.078, 1.677, 6.302], [-10.769, 1.677, 6.302], [-7.401, 2.927, 6.341], [-2.555, 2.927, 6.341], [-12.247, 2.927, 6.341], [-7.133, 0.17, 6.339], [-2.287, 0.17, 6.339], [-11.979, 0.17, 6.339], [-9.205, 4.53, 8.094], [-4.359, 4.53, 8.094], [-14.05, 4.53, 8.094], [-5.333, 1.773, 8.094], [-0.487, 1.773, 8.094], [-10.179, 1.773, 8.094], [-6.991, 3.645, 9.439], [-2.145, 3.645, 9.439], [-11.836, 3.645, 9.439], [-7.547, 0.889, 9.439], [-2.701, 0.889, 9.439], [-12.393, 0.889, 9.439], [-6.042, 2.117, 9.828], [-1.196, 2.117, 9.828], [-10.888, 2.117, 9.828], [-8.495, 4.873, 9.827], [-3.649, 4.873, 9.827], [-13.341, 4.873, 9.827], [-5.196, 0.32, 10.637], [-0.35, 0.32, 10.637], [-10.042, 0.32, 10.637], [-9.341, 3.076, 10.637], [-4.496, 3.076, 10.637], [-14.187, 3.076, 10.637], [-6.924, 1.993, 11.774], [-2.07, 2.013, 11.775], [-11.779, 1.999, 11.767], [-7.614, 4.757, 11.782], [-2.764, 4.758, 11.765], [-12.468, 4.748, 11.765], [-6.061, 0.2, 12.559], [-1.22, 0.197, 12.519], [-10.915, 0.185, 12.53], [-8.48, 2.939, 12.522], [-3.613, 2.966, 12.567], [-13.316, 2.95, 12.552], [-5.107, 4.192, 12.981], [-0.268, 4.202, 12.978], [-9.98, 4.178, 12.965], [-9.431, 1.423, 12.971], [-4.547, 1.441, 12.956], [-14.285, 1.445, 12.987], [-7.775, 3.275, 14.29], [-2.925, 3.364, 14.368], [-12.592, 3.252, 14.34], [-6.666, 0.553, 14.346], [-2.023, 0.542, 14.283], [-11.72, 0.517, 14.271], [-9.636, 4.979, 15.795], [-4.538, 5.236, 16.451], [-14.209, 5.113, 15.695], [-5.158, 2.489, 15.694], [-0.278, 2.352, 15.805], [-9.959, 2.214, 15.758], [-8.522, 3.49, 16.01], [-3.658, 3.5, 16.121], [-13.308, 3.469, 16.083], [-6.103, 0.832, 16.163], [-1.189, 0.693, 15.96], [-11.037, 0.716, 16.017], [-7.458, 2.041, 17.01], [-2.726, 1.941, 16.943], [-12.499, 1.676, 16.989], [-7.196, 4.781, 16.649], [-1.961, 4.65, 16.997], [-11.825, 4.477, 16.993], [-14.023, 6.834, 18.722], [-12.791, 4.252, 18.877], [-11.358, 7.165, 18.881], [-16.604, 6.157, 18.655], [-15.284, 3.769, 18.733], [-19.348, 5.413, 18.738], [-18.094, 2.849, 18.861], [-21.994, 4.972, 18.731], [-20.602, 7.936, 18.758], [-24.665, 4.587, 18.714], [-23.378, 7.564, 18.728], [-13.405, 8.136, 20.917], [-12.065, 5.66, 20.928], [-10.736, 3.142, 20.898], [-16.001, 7.648, 20.91], [-14.735, 5.154, 20.889], [-18.667, 7.014, 20.907], [-17.359, 4.567, 20.882], [-21.308, 6.559, 20.867], [-20.001, 4.053, 20.892], [-23.943, 6.077, 20.882], [-22.639, 3.559, 20.861], [-14.05, 6.593, 23.115], [-12.729, 4.088, 23.115], [-11.407, 7.094, 23.115], [-16.693, 6.092, 23.115], [-15.372, 3.586, 23.115], [-19.336, 5.591, 23.115], [-18.015, 3.085, 23.115], [-21.98, 5.09, 23.115], [-20.658, 8.096, 23.115], [-24.623, 4.589, 23.115], [-23.301, 7.595, 23.115], [-13.389, 8.096, 25.338], [-12.068, 5.591, 25.338], [-10.746, 3.085, 25.338], [-16.032, 7.595, 25.338], [-14.711, 5.09, 25.338], [-18.676, 7.094, 25.338], [-17.354, 4.589, 25.338], [-21.319, 6.593, 25.338], [-19.997, 4.088, 25.338], [-23.962, 6.092, 25.338], [-22.64, 3.586, 25.338]]}, "structure_relaxed_by_DFT": {"cell_angstrom": [[0.0, 5.512, 0.0], [-14.537, 0.0, 0.0], [0.0, 0.0, 30.838]], "elements": ["O", "O", "O", "O", "O", "O", "Ta", "Ta", "Ta", "Ta", "Ta", "Ta", "O", "O", "O", "O", "O", "O", "O", "O", "O", "O", "O", "O", "O", "O", "O", "O", "O", "O", "Ta", "Ta", "Ta", "Ta", "Ta", "Ta", "O", "O", "O", "O", "O", "O", "O", "O", "O", "O", "O", "O", "Ta", "Ta", "Ta", "Ta", "Ta", "Ta", "O", "O", "O", "O", "O", "O", "O", "O", "O", "O", "O", "O", "O", "O", "O", "O", "O", "O", "Ta", "Ta", "Ta", "Ta", "Ta", "Ta", "O", "O", "O", "O", "O", "O", "Mo", "Mo", "Mo", "Mo", "Mo", "Mo", "Mo", "Mo", "Mo", "Mo", "Mo", "Mo", "Mo", "Mo", "Mo", "Mo", "Mo", "Mo", "Mo", "Mo", "Mo", "Mo", "Mo", "Mo", "Mo", "Mo", "Mo", "Mo", "Mo", "Mo", "Mo", "Mo", "Mo", "Mo", "Mo", "Mo", "Mo", "Mo", "Mo", "Mo", "Mo", "Mo", "Mo", "Mo"], "positions_angstrom": [[-9.545, 0.429, 5.5], [-4.699, 0.429, 5.5], [-14.391, 0.429, 5.5], [-4.989, 3.185, 5.5], [-0.143, 3.185, 5.5], [-9.835, 3.185, 5.5], [-8.612, 4.433, 6.303], [-3.766, 4.433, 6.303], [-13.458, 4.433, 6.303], [-5.924, 1.677, 6.302], [-1.078, 1.677, 6.302], [-10.769, 1.677, 6.302], [-7.401, 2.927, 6.341], [-2.555, 2.927, 6.341], [-12.247, 2.927, 6.341], [-7.133, 0.17, 6.339], [-2.287, 0.17, 6.339], [-11.979, 0.17, 6.339], [-9.205, 4.53, 8.094], [-4.359, 4.53, 8.094], [-14.05, 4.53, 8.094], [-5.333, 1.773, 8.094], [-0.487, 1.773, 8.094], [-10.179, 1.773, 8.094], [-6.991, 3.645, 9.439], [-2.145, 3.645, 9.439], [-11.836, 3.645, 9.439], [-7.547, 0.889, 9.439], [-2.701, 0.889, 9.439], [-12.393, 0.889, 9.439], [-6.042, 2.117, 9.828], [-1.196, 2.117, 9.828], [-10.888, 2.117, 9.828], [-8.495, 4.873, 9.827], [-3.649, 4.873, 9.827], [-13.341, 4.873, 9.827], [-5.196, 0.32, 10.637], [-0.35, 0.32, 10.637], [-10.042, 0.32, 10.637], [-9.341, 3.076, 10.637], [-4.496, 3.076, 10.637], [-14.187, 3.076, 10.637], [-6.919, 2.009, 11.749], [-2.064, 2.018, 11.743], [-11.781, 2.001, 11.739], [-7.608, 4.759, 11.759], [-2.762, 4.757, 11.736], [-12.467, 4.752, 11.735], [-6.056, 0.225, 12.551], [-1.235, 0.215, 12.532], [-10.91, 0.206, 12.543], [-8.443, 2.971, 12.587], [-3.584, 2.99, 12.619], [-13.307, 2.965, 12.543], [-5.086, 4.228, 12.986], [-0.258, 4.222, 12.971], [-9.965, 4.202, 12.961], [-9.436, 1.44, 12.954], [-4.552, 1.458, 12.948], [-14.297, 1.467, 12.972], [-7.785, 3.301, 14.317], [-2.875, 3.338, 14.345], [-12.554, 3.246, 14.288], [-6.75, 0.624, 14.276], [-2.086, 0.561, 14.225], [-11.746, 0.48, 14.249], [-9.655, 5.21, 16.006], [-4.55, 5.433, 16.344], [-14.242, 5.375, 15.587], [-5.19, 2.671, 15.545], [-0.324, 2.566, 15.741], [-10.058, 2.469, 15.485], [-8.594, 3.667, 16.069], [-3.715, 3.696, 16.11], [-13.381, 3.755, 15.928], [-6.104, 1.032, 16.039], [-1.275, 0.951, 15.899], [-11.052, 0.999, 15.945], [-7.482, 2.154, 16.919], [-2.735, 2.03, 16.862], [-12.525, 1.855, 16.917], [-7.167, 4.934, 16.547], [-1.968, 4.777, 16.854], [-11.923, 4.601, 16.891], [-14.063, 6.83, 18.629], [-12.802, 4.322, 18.773], [-11.365, 7.227, 18.773], [-16.583, 6.18, 18.582], [-15.318, 3.821, 18.612], [-19.352, 5.521, 18.658], [-18.112, 2.94, 18.712], [-21.951, 5.096, 18.627], [-20.613, 8.068, 18.67], [-24.65, 4.699, 18.608], [-23.384, 7.754, 18.616], [-13.423, 8.193, 20.826], [-12.071, 5.722, 20.838], [-10.754, 3.216, 20.807], [-16.036, 7.72, 20.81], [-14.752, 5.198, 20.793], [-18.668, 7.088, 20.815], [-17.374, 4.636, 20.802], [-21.316, 6.658, 20.794], [-20.006, 4.14, 20.803], [-23.94, 6.156, 20.79], [-22.659, 3.642, 20.777], [-14.061, 6.673, 22.999], [-12.739, 4.168, 22.999], [-11.418, 7.174, 22.999], [-16.704, 6.172, 22.999], [-15.382, 3.667, 22.999], [-19.347, 5.671, 22.999], [-18.026, 3.166, 22.999], [-21.99, 5.17, 22.999], [-20.669, 8.177, 22.999], [-24.633, 4.669, 22.999], [-23.312, 7.676, 22.999], [-13.4, 8.177, 25.222], [-12.078, 5.671, 25.222], [-10.757, 3.166, 25.222], [-16.043, 7.676, 25.222], [-14.722, 5.17, 25.222], [-18.686, 7.174, 25.222], [-17.365, 4.669, 25.222], [-21.329, 6.673, 25.222], [-20.008, 4.168, 25.222], [-23.972, 6.172, 25.222], [-22.651, 3.667, 25.222]]}, "run_times": ["search of a film's placings with PET-MAD (128 atoms): 90 s on 16 vCPUs (Intel Xeon).", "r²SCAN+rVV10 relaxation of a slab, 5 runs (44 to 128 atoms): 28 to 628 s each on 16 vCPUs (AMD EPYC, Intel Xeon).", "r²SCAN+rVV10 levels of a slab (128 atoms): 80 s on 16 vCPUs (Intel Xeon)."]}